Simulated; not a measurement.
{"formula": "Ag2CO3", "space_group": "P2_1/m", "property": "Raman spectrum", "method": {"name": "harmonic modes at Γ, from force constants, Born charges and Raman tensors by perturbation theory in r²SCAN, with Placzek's formula for a powder's areas at 532 nm and 300 K, off resonance", "program": "The DFT code, with our own scripts for the modes, their symmetries and their areas", "known_error": "In our tests on 40 insulators, half of 110 measured Raman lines were met within 1.4%, and nine in ten within 7%; the line of largest area was the one that is measured strongest in 8 of 10 crystals (whose spectra we took from memory), and no efficiency was set against a measured one."}, "notes": ["Strongest means of largest area. Widths aren't calculated, and a narrow line may stand taller.", "Only a few kinds of bond are examined in naming a mode's motion, so it may also stretch others.", "The remaining notes are on the crystal's structure and ground state.", "r²SCAN puts Cu's and Ag's filled d levels too high, so such a compound's gap is typically 0.8 to 1.5 eV too narrow, and can close."], "caution": "Some of these results are doubtful; see the notes after them.", "structure": {"cell": {"a": 3.182, "b": 9.643, "c": 4.901, "beta": 93.57}, "sites": [["Ag", "4f", 0.2359, 0.0716, 0.2007], ["C", "2e", 0.7958, 0.25, 0.715], ["O", "2e", 0.9721, 0.25, 0.9607], ["O", "4f", 0.2915, 0.6348, 0.4066]], "relaxed_in": "r²SCAN", "starting_structure": "a measured one from the Crystallography Open Database"}, "values": {"lines_allowed_by_symmetry": 18, "strongest_line_cm-1": 53, "strongest_line_percent_of_area": 16, "strongest_line_efficiency_1e-9_per_cm_per_sr": 190, "total_efficiency_1e-9_per_cm_per_sr": 1200, "lines": [{"frequency_cm-1": 53, "symmetry": "Ag", "area_percent_of_strongest": 100, "kinetic_energy_and_motion": "Ag 53%, O 38%"}, {"frequency_cm-1": 62, "symmetry": "Bg", "area_percent_of_strongest": 14, "kinetic_energy_and_motion": "Ag 100%"}, {"frequency_cm-1": 75, "symmetry": "Ag", "area_percent_of_strongest": 6, "kinetic_energy_and_motion": "Ag 52%, O 39%"}, {"frequency_cm-1": 89, "symmetry": "Bg", "area_percent_of_strongest": 3, "kinetic_energy_and_motion": "Ag 86%"}, {"frequency_cm-1": 124, "symmetry": "Ag", "area_percent_of_strongest": 100, "kinetic_energy_and_motion": "Ag 68%, O 25%"}, {"frequency_cm-1": 128, "symmetry": "Bg", "area_percent_of_strongest": 66, "kinetic_energy_and_motion": "O 63%, Ag 37%; turns CO₃ groups"}, {"frequency_cm-1": 132, "symmetry": "Ag", "area_percent_of_strongest": 22, "kinetic_energy_and_motion": "Ag 84%"}, {"frequency_cm-1": 146, "symmetry": "Bg", "area_percent_of_strongest": 21, "kinetic_energy_and_motion": "Ag 62%, O 38%"}, {"frequency_cm-1": 146, "symmetry": "Ag", "area_percent_of_strongest": 51, "kinetic_energy_and_motion": "O 93%; turns CO₃ groups"}, {"frequency_cm-1": 206, "symmetry": "Ag", "area_percent_of_strongest": 70, "kinetic_energy_and_motion": "O 54%, Ag 35%; shifts CO₃ groups"}, {"frequency_cm-1": 290, "symmetry": "Bg", "area_percent_of_strongest": 17, "kinetic_energy_and_motion": "O 76%, C 21%; shifts CO₃ groups"}, {"frequency_cm-1": 325, "symmetry": "Bg", "area_percent_of_strongest": 11, "kinetic_energy_and_motion": "O 87%; turns CO₃ groups"}, {"frequency_cm-1": 728, "symmetry": "Ag", "area_percent_of_strongest": 16, "kinetic_energy_and_motion": "O 91%; bends CO₃ groups"}, {"frequency_cm-1": 729, "symmetry": "Bg", "area_percent_of_strongest": "<1", "kinetic_energy_and_motion": "O 94%; bends CO₃ groups"}, {"frequency_cm-1": 787, "symmetry": "Ag", "area_percent_of_strongest": 5, "kinetic_energy_and_motion": "C 79%, O 21%; bends CO₃ groups"}, {"frequency_cm-1": 1086, "symmetry": "Ag", "area_percent_of_strongest": 42, "kinetic_energy_and_motion": "O 99%; stretches C–O symmetrically"}, {"frequency_cm-1": 1362, "symmetry": "Ag", "area_percent_of_strongest": 17, "kinetic_energy_and_motion": "C 72%, O 28%; stretches C–O antisymmetrically"}, {"frequency_cm-1": 1514, "symmetry": "Bg", "area_percent_of_strongest": 81, "kinetic_energy_and_motion": "C 71%, O 29%; stretches C–O antisymmetrically"}], "optical_modes_by_where_symmetry_allows_them": {"Raman": "10Ag + 8Bg", "infrared": "7Au + 8Bu"}, "mean_electronic_permittivity": 4.23}, "ground_state": {"method": "r²SCAN", "program": "dft", "energy_above_hull_meV_per_atom": 0, "magnetic_order": "none"}, "notes_on_the_results": {"notes": ["The line at 124 cm⁻¹ is 100% as strong as the strongest, so a small error could make them change places.", "In the vibration at 53 cm⁻¹, with the largest move of an atom taken as 0.1 Å, the first-order changes of length include −0.01 to +0.08 Å for Ag–Ag (2.77 to 3.18 Å long, and changing most at 3.00).", "With a least direct gap of only 1.55 eV in r²SCAN, the Raman strengths are rough, and in our test a gap of 1.2 eV gave ZnO the wrong strongest line. They grow fast as a gap narrows, so any error in the gap shows in them, and a laser of 2.33 eV that is near the real gap, or above it, gives other strengths, by resonance.", "The lowest frequency is too near zero to tell whether the crystal would distort, since for such a vibration a real one under 20 cm⁻¹ can't be told from an imaginary one.", "A separate calculation of its harmonic spectrum, by frozen waves, found no imaginary mode at its own wavevectors."]}, "run_times": {"this_property": ["r²SCAN DFPT Γ-point phonons, permittivity and Born charges with their ground state (12 atoms, 96 k-points, further k-points of its own for the field's response): 5.8 min on 4 vCPUs (Intel Xeon Platinum 8375C).", "r²SCAN DFPT Γ-point phonons with their ground state (12 atoms, 432 k-points): 5 s on one H100 GPU.", "r²SCAN DFPT Raman tensors and χ⁽²⁾ with their ground state (12 atoms, 105 k-points, 280-point k-mesh for the density and further k-points of its own for the field's response): 98 s on 16 vCPUs (AMD EPYC).", "Together these used 49 vCPU-minutes and 5 s of an H100."]}}